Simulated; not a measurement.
{"formula": "C13H10BrN3O3", "space_group": "P-1", "property": "relaxed structure and formation energy", "method": {"name": "r²SCAN+rVV10", "program": "dft", "known_error": "On molecular and organic crystals with hydrogen in our tests, none with a Hubbard U, it put 14 formation energies 0.1 eV per atom below their measured enthalpies, and made volumes 5% too small, on average. Its competing phases and elements may have used any of our builds. Put on one zero, their energies agreed within 0.13 meV per atom in nine of ten, but about one magnetic run in fifty ended in another state."}, "notes": ["The hull is built from a list of measured and predicted phases of these elements, in the same method. Most of those were relaxed by a learned potential and then loosely by DFT, which in a few left the potential's cell as it was.", "The formation energy leaves out zero-point energy, which matters with so much hydrogen, and in our tests those of compounds rich in N–H bonds lay 0.06 to 0.19 eV per atom below their measured enthalpies.", "The cohesive energy is relative to free atoms, and not to free molecules.", "An organic compound can lie far above the hull and still keep, since its bonds change only over high barriers.", "The groups are judged by their atoms' distances, and leave out bonds to metals.", "A label such as C1 counts that element's sites, in the structure's order.", "The formation energy is relative to graphite, H₂ molecules, O₂ molecules, N₂ molecules and solid Br₂.", "Our list of phases has no other structure of this formula, so none was compared.", "In a crystal of molecules, the gap in r²SCAN+rVV10 was typically 35 to 45% narrower than by G₀W₀ in our tests."], "structure": {"cell": {"a": 5.935, "b": 7.117, "c": 15.697, "alpha": 78.83, "beta": 80.92, "gamma": 65.12}, "sites": [["C", "2i", 0.0089, 0.2796, 0.455], ["C", "2i", 0.0089, 0.2105, 0.8795], ["C", "2i", 0.0444, 0.789, 0.4514], ["C", "2i", 0.0895, 0.0648, 0.6928], ["C", "2i", 0.1197, 0.4739, 0.8106], ["C", "2i", 0.1458, 0.1158, 0.6049], ["C", "2i", 0.1569, 0.8937, 0.2746], ["C", "2i", 0.2204, 0.9543, 0.1808], ["C", "2i", 0.2391, 0.3049, 0.9523], ["C", "2i", 0.2429, 0.4556, 0.8819], ["C", "2i", 0.2897, 0.7541, 0.4195], ["C", "2i", 0.3142, 0.3233, 0.3472], ["C", "2i", 0.3453, 0.8077, 0.3314], ["H", "2i", 0.128, 1.0023, 0.0565], ["H", "2i", 0.1152, 0.5875, 0.7528], ["H", "2i", 0.1815, 0.4797, 0.3248], ["H", "2i", 0.2368, -0.0073, 0.7365], ["H", "2i", 0.3368, 0.0823, 0.5792], ["H", "2i", 0.318, 0.2145, 0.306], ["H", "2i", 0.3315, 0.2797, 1.0105], ["H", "2i", 0.436, 0.6817, 0.4637], ["H", "2i", 0.4985, 0.3207, 0.3473], ["H", "2i", 0.5361, 0.7777, 0.3061], ["O", "2i", 0.1442, 0.649, 0.5986], ["O", "2i", 0.246, 0.2575, 0.4366], ["O", "2i", 0.3587, 0.0475, 0.159], ["N", "2i", 0.0019, 0.3521, 0.8097], ["N", "2i", 0.1156, 0.917, 0.1172], ["N", "2i", 0.122, 0.1818, 0.9513], ["Br", "2i", 0.4087, 0.6314, 0.88]], "relaxed_in": "r²SCAN+rVV10", "before_relaxation": {"source": "a measured one from the Crystallography Open Database", "space_group": "P-1", "cell": {"a": 5.94, "b": 7.414, "c": 15.897, "alpha": 77.85, "beta": 81.61, "gamma": 68.19}, "sites": [["C", "2i", 0.0083, 0.2803, 0.4567], ["C", "2i", 0.0123, 0.2085, 0.8781], ["C", "2i", 0.0444, 0.788, 0.4495], ["C", "2i", 0.0876, 0.0638, 0.6926], ["C", "2i", 0.1228, 0.4664, 0.8101], ["C", "2i", 0.1427, 0.1155, 0.6058], ["C", "2i", 0.154, 0.8937, 0.2749], ["C", "2i", 0.2158, 0.9568, 0.1814], ["C", "2i", 0.239, 0.3054, 0.9494], ["C", "2i", 0.2438, 0.4513, 0.8806], ["C", "2i", 0.2848, 0.7504, 0.4175], ["C", "2i", 0.3156, 0.316, 0.3486], ["C", "2i", 0.3389, 0.8042, 0.3297], ["H", "2i", 0.117, 0.988, 0.069], ["H", "2i", 0.1241, 0.5631, 0.7622], ["H", "2i", 0.2063, 0.4464, 0.3287], ["H", "2i", 0.212, 0.0004, 0.7295], ["H", "2i", 0.304, 0.0861, 0.584], ["H", "2i", 0.31, 0.2271, 0.3136], ["H", "2i", 0.3184, 0.2926, 0.9978], ["H", "2i", 0.4093, 0.6893, 0.4545], ["H", "2i", 0.4781, 0.3168, 0.3446], ["H", "2i", 0.4997, 0.7798, 0.3082], ["O", "2i", 0.1422, 0.6468, 0.5952], ["O", "2i", 0.244, 0.252, 0.4375], ["O", "2i", 0.353, 0.0495, 0.1597], ["N", "2i", 0.004, 0.3454, 0.809], ["N", "2i", 0.1094, 0.9203, 0.1185], ["N", "2i", 0.1247, 0.1816, 0.9492], ["Br", "2i", 0.406, 0.6281, 0.8788]]}}, "values": {"formation_energy_eV_per_atom": -0.189, "energy_above_hull_meV_per_atom": 274, "cohesive_energy_eV_per_atom": 5.12, "band_gap_eV": 2.88, "gap_is_direct": false, "least_direct_gap_eV": 2.95, "density_g_per_cm3": 1.9, "volume_Å3_per_atom": 9.8, "magnetic_order": "none", "covalent_groups_of_non_metals_per_formula_unit": {"C13H10BrN3O3": 1}, "dimensions_of_bonding": 0, "is_polar": false, "nearest_neighbours_Å": {"H–N": 1.04, "C–H": 1.08, "C–O": 1.22, "C–N": 1.33, "C–C": 1.38, "C–Br": 1.88}, "neighbours": {"C1": "2 O at 1.22 and 1.34 Å (124° apart) and 1 C at 1.48 Å", "C2": "3 N (1 at 1.33, 1 at 1.34 and 1 at 1.38 Å)", "C3 and C7": "3 C at 1.40 to 1.49 Å", "C4, C6, C11 and C13": "1 H at 1.08 Å and 2 C at 1.38 to 1.40 Å (C–C–C 120°)", "C5 and C9": "1 H at 1.09 Å, 1 N at 1.33 Å and 1 C at 1.39 Å (N–C–C 121°)", "C8": "1 O at 1.23 Å, 1 N at 1.38 Å and 1 C at 1.49 Å", "C10": "2 C at 1.39 Å (118° apart) and 1 Br at 1.88 Å", "C12": "3 H at 1.09 Å and 1 O at 1.44 Å", "H1": "1 N at 1.04 Å, facing 1 N at 1.88 Å (N–H···N 174°)", "H2, H3, H4, H5, H6, H7, H8, H9 and H10": "1 C at 1.08 to 1.09 Å", "O1 and O3": "1 C at 1.22 to 1.23 Å", "O2": "2 C at 1.34 and 1.44 Å (116° apart)", "N1 and N3": "2 C at 1.33 to 1.34 Å (117° apart)", "N2": "1 H at 1.04 Å and 2 C at 1.38 Å (C–N–C 131°)", "Br": "1 C at 1.88 Å"}, "lowest_mixture_of_other_formulas": [{"formula": "C", "share_of_atoms": 0.396}, {"formula": "NH4HCO3", "space_group": "Pccn", "share_of_atoms": 0.25, "formation_energy_eV_per_atom": -0.965, "structure_is_from": "the Materials Project"}, {"formula": "NH4Br", "space_group": "P-43m", "share_of_atoms": 0.2, "formation_energy_eV_per_atom": -0.6, "structure_is_from": "the Materials Project"}, {"formula": "NH4CH2O2N", "space_group": "Ibam", "share_of_atoms": 0.138, "formation_energy_eV_per_atom": -0.731, "structure_is_from": "the Materials Project"}, {"formula": "N2", "space_group": "P4_2/mnm", "share_of_atoms": 0.017, "formation_energy_eV_per_atom": -0.047, "structure_is_from": "the Materials Project"}], "energy_above_that_mixture_meV_per_atom": 274}, "measured": ["Measured at 295 K: a = 5.940 Å, b = 7.414 Å, c = 15.897 Å, α = 77.85°, β = 81.61° and γ = 68.19° (Hu et al., Acta Crystallographica E, 2012; COD 2235823). The relaxed volume is 7.2% smaller. In the measured cell, the relaxed fractional coordinates put every atom but H within 0.07 Å of its measured place, and every H within 0.24 Å. A measured place of H is often rough, above all where it was found with X-rays, which hardly see H and put it too near the atom that it is bonded to."], "notes_on_the_results": {"notes": ["DFT reaches this structure both by itself and after a learned potential has taken the relaxation's first steps. No distortion of lower symmetry was looked for, except any that an order of spins or orbitals brings, so the crystal may be unstable against one.", "Its volume ends 7% smaller than in the measured structure from which it began. The calculation leaves out thermal and zero-point expansion.", "The strongest bonds, judged by their lengths, form separate C₁₃H₁₀O₃N₃Br groups, and the shortest contact between those is H–N at 1.88 Å. Between atoms other than H it is N–N at 2.91 Å.", "No moments survive from a start with parallel spins.", "The band gap is indirect, from the zone-boundary point k = (0, 0.5, 0.5) to a point near k = (0.05, 0.13, 0.17). The least direct gap lies at a point near k = (0.03, 0.39, 0.2). Here k is in the reciprocal axes of the conventional cell."]}, "run_times": {"relaxation_and_ground_state": ["The learned potential PET-MAD, first guess at the structure, which DFT may not use (60 atoms): 29 s on 4 vCPUs (Intel Xeon).", "r²SCAN+rVV10 single point, 2 runs (60 atoms, 18 k-points, spin-polarised): 8 to 12 s each on 16 vCPUs (AMD EPYC).", "r²SCAN+rVV10 relaxation, 5 runs (60 atoms): from 11 s (12 k-points, 7 steps) to 38 s (18 k-points, 14 steps) on 16 vCPUs, summing to 2.0 min.", "r²SCAN+rVV10 single point with band energies, 4 runs (60 atoms, 24 k-points): from 11 s (bands at 15 k-points) to 19 s (bands at 79 k-points) on 16 vCPUs (AMD EPYC), summing to 58 s.", "Together these used 55 vCPU-minutes."]}}